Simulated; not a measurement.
{"formula": "Sc2ZrNi4Ge2Si2", "space_group": "Immm", "property": "Bader charges", "method": {"name": "r²SCAN, with Bader's analysis of the density", "program": "our DFT code", "known_error": "In our tests on over 100 crystals, our DFT code's and VASP's mean charges of an element differed by 0.01 e in the median, and by about 0.3 e at most, in perchlorates, where our DFT code's match a calculation with all the electrons."}, "notes": ["A Bader charge is not an oxidation state: in a salt it's usually smaller, and in an alloy it also counts how the atoms share the space.", "Our own script averages the atoms' charges, and gives any maximum of the density on a bond between two like atoms of a non-metal or metalloid to those atoms.", "Electrons between the atoms, as in an electride, count as an atom's unless the density has a maximum there."], "values": {"mean_charges_e": {"Sc": 1.57, "Zr": 1.59, "Ni": -0.47, "Ge": -0.46, "Si": -0.96}, "mean_basin_volumes_Å3": {"Sc": 10.3, "Zr": 14.4, "Ni": 13.6, "Ge": 15.9, "Si": 19.2}}, "structure": {"cell": {"a": 3.88, "b": 6.478, "c": 12.713}, "sites": [["Sc", "4i", 0, 0, 0.3742], ["Zr", "2b", 0, 0.5, 0.5], ["Ni", "8l", 0, 0.1965, 0.1725], ["Ge", "4j", 0.5, 0, 0.219], ["Si", "4g", 0, 0.3078, 0]], "relaxed_in": "r²SCAN", "starting_structure": "a calculated one from the Open Quantum Materials Database"}, "ground_state": {"method": "r²SCAN", "program": "our DFT code", "energy_above_hull_meV_per_atom": 70, "magnetic_order": "none"}, "run_times": {"this_property": ["Our DFT code, r²SCAN single point with Bader charges (11 atoms, 648 k-points): 17 s on 16 vCPUs (AMD EPYC)."]}}